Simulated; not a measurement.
{"formula": "Fr5AgO2Se", "space_group": "P4/mmm", "property": "refractive index and optical absorption", "method": {"name": "r²SCAN+rVV10 by independent particles, moved to HSE06's gap, without excitons, local fields, phonons or spin–orbit coupling", "program": "dft", "known_error": "In our tests on 54 crystals with direct gaps over 1.2 eV, it missed the refractive index measured below the gap by 3% on average, while Abbe numbers were about a quarter too high, and absorption near the edge was often only half the measured."}, "notes": ["The onsets share the error of HSE06's gap. In our tests on 80 compounds of Cu or Ag, HSE06 missed the measured gap by 0.35 eV on average, and was usually too narrow.", "The remaining notes are on the crystal's structure and ground state.", "Nearly all the compounds of Fr from which the hull is built are copies of like elements' compounds, so a missing competing phase is likelier than usual.", "r²SCAN+rVV10 puts Cu's and Ag's filled d levels too high, so such a compound's gap is typically 0.6 to 1.1 eV too narrow, and can close."], "caution": "Some of these results are doubtful; see the notes after them.", "values": {"refractive_index_at_long_wavelengths": 1.94, "electronic_permittivity": 3.77, "refractive_index_at_589_nm": 2.05, "refractive_index_at_589_nm_by_polarisation": {"across c": 2.03, "along c": 2.1}, "birefringence_at_long_wavelengths": 0.051, "birefringence_at_589_nm": 0.069, "abbe_number": null, "onset_of_direct_absorption_at_1_per_μm_eV": 2.83, "onset_above_band_gap_eV": 1.02, "onset_of_direct_absorption_at_10_per_μm_eV": 3.21, "direct_absorption_at_589_nm_per_μm": 0.013, "efficiency_of_an_ideal_solar_cell_0.5_μm_thick_by_direct_absorption_percent": 5.1}, "structure": {"cell": {"a": 5.956, "c": 9.875}, "sites": [["Fr", "1a", 0, 0, 0], ["Fr", "4i", 0, 0.5, 0.2588], ["Ag", "1b", 0, 0, 0.5], ["O", "2g", 0, 0, 0.2969], ["Se", "1c", 0.5, 0.5, 0]], "relaxed_in": "r²SCAN+rVV10", "starting_structure": "a guess, made by putting other elements into another crystal's structure, with its cell estimated from like compounds, by learned potentials and a fit to DFT's volumes"}, "ground_state": {"method": "r²SCAN+rVV10", "program": "dft", "energy_above_hull_meV_per_atom": 33, "magnetic_order": "none"}, "notes_on_the_results": {"notes": ["Every transition is moved up by 0.91 eV, which makes the least direct gap 1.83 eV, as in HSE06. The band gap in HSE06 is 1.80 eV, and without phonons nothing is absorbed between the two.", "The transition across r²SCAN+rVV10's least direct gap, at Γ, is forbidden or nearly so: its Kane energy 2|p|²/m is under 0.01 eV. The first transition at that point whose mean Kane energy is 1 eV or more lies 1.01 eV higher.", "Direct absorption that is under 1 per μm, but can still matter in a thick piece, begins at the least direct gap of 1.83 eV.", "The polarisations' onsets lie close together: their spread, from where one reaches 1 per μm to where all do, is 0.01 eV.", "Up to 9 eV, the mean ε₂, smoothed by 0.1 eV, has peaks of 2.5 at 3.4 eV, 4.0 at 5.4 eV and 2.1 at 8.0 eV.", "Light of 589 nm lies above the direct gap, so the index there is the real part of a complex one, which we haven't tested and which can change fast with the wavelength. The mean index rises by 0.1233 from 656 to 486 nm, for an Abbe number of 8.6, which doesn't count, since the crystal absorbs at or near those wavelengths.", "Sunlight (AM1.5G) offers 19.5 mA/cm² above the band gap of 1.80 eV, of which a film 500 nm thick on a mirror, with no reflection at its front, absorbs 3.8. With only the radiative loss of a perfect absorber with that gap, a film's efficiency would be 5.1%."]}, "run_times": {"this_property": ["HSE06 single point with band energies (9 atoms, 75 k-points, bands at 3 k-points): 34 s on 32 vCPUs (Intel Xeon).", "r²SCAN+rVV10 single point with independent-particle optics, 2 runs (9 atoms, 100 k-points): 71 s (1 k-point for the optics, 17 empty bands) and 11 min (59 empty bands, k·p interpolation between the k-points) on 4 vCPUs (Intel Xeon).", "Together these used 65 vCPU-minutes."]}}